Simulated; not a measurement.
{"formula": "Hf3NiZn2Al3", "space_group": "P-62m", "property": "orbital make-up of the electronic states", "method": {"name": "r²SCAN, with Löwdin's projections of the states", "program": "our DFT code", "known_error": "In our tests on 61 crystals, our DFT code and VASP agreed within 0.05 eV on a centre and 1 point on a share nine times in ten, but another choice of orbitals often changes a share by 10 to 60% of itself, and typically moves a centre by 0.1 eV, or by 0.3 for an early metal's d and 0.7 for a metal's p."}, "notes": ["Our DFT code projects the states on free atoms' orbitals, made orthogonal by Löwdin's method, and our own script averages over energy, so counts and shares are approximate.", "A shell's centre is the mean energy of the middle 80% of its filled states, over all its element's atoms, and its marks are the means around their 10% and 90% points. Its count includes its share of the bonds, so a formally empty shell has one too.", "In our tests against measurement (in arXiv:1505.05245 and arXiv:2007.11150), r²SCAN put the d states of Zn and Cd 1.6 to 3.2 eV too high.", "Energies are from the Fermi level, and states are counted down to −12 eV, or −17 for Hf 5d, Zn 3d and Al 3p. A shell may have gaps between its marks, so its centre is a mean and needn't be a level. Weight in a distant band can pull a mark far out, and the centre too.", "Densities of states are of both spins, and are converged to about 5%, except beside narrow peaks and in dips. Those at the Fermi level are averaged over about 0.1 eV, so beside a steep edge they take in its tail.", "The rest of the states lies in shells that aren't named, such as most elements' outer s, or in no orbital, as between the atoms. Most metals' empty p shells aren't projected on, so their neighbours' counts and shares take in part of that weight.", "These states are calculated without spin–orbit coupling, which would split Hf 5d."], "values": {"filled_shells": {"Hf 5d": {"electrons_per_atom": 3.3, "centre_eV": -2.42, "lower_mark_eV": -6.1, "upper_mark_eV": -0.6}, "Ni 3d": {"electrons_per_atom": 8.8, "centre_eV": -2.79, "lower_mark_eV": -3.8, "upper_mark_eV": -1.6}, "Zn 3d": {"electrons_per_atom": 9.9, "centre_eV": -7.84, "lower_mark_eV": -8.0, "upper_mark_eV": -7.6}, "Al 3p": {"electrons_per_atom": 2.7, "centre_eV": -3.59, "lower_mark_eV": -7.5, "upper_mark_eV": -1.1}}, "states_at_the_fermi_level_per_eV_per_atom": 0.31, "mean_states_per_eV_per_atom_in_ranges_from_the_fermi_level": {"−1.5 to 0 eV": 0.49, "−0.3 to 0 eV": 0.29, "0 to 0.3 eV": 0.39, "0 to 1.5 eV": 0.55}, "shares_at_the_fermi_level_percent": {"Hf 5d": 60, "Al 3p": 20, "Ni 3d": 9, "Zn 3d": 1, "the rest": 10}, "states_at_the_fermi_level_per_eV_per_atom_of_its_element": {"Hf 5d": 0.56, "Ni 3d": 0.25, "Zn 3d": 0.019, "Al 3p": 0.19}}, "structure": {"cell": {"a": 6.527, "c": 3.969}, "sites": [["Hf", "3f", 0.4092, 0, 0], ["Ni", "1a", 0, 0, 0], ["Zn", "2d", "1/3", "2/3", 0.5], ["Al", "3g", 0.7603, 0, 0.5]], "relaxed_in": "r²SCAN", "starting_structure": "a guess, made by putting other elements into another crystal's structure, and relaxing or resizing it with learned potentials"}, "ground_state": {"method": "r²SCAN", "program": "our DFT code", "energy_above_hull_meV_per_atom": 0, "magnetic_order": "none"}, "notes_on_the_results": {"notes": ["Within 1.5 eV of the Fermi level the density of states, per eV and atom and averaged over about 0.1 eV, is highest (1.05) at −1.35 eV. Within 1.5 eV of the Fermi level it is lowest (0.26) at −0.55 eV."]}, "run_times": {"this_property": ["Our DFT code, r²SCAN single point with density of states (9 atoms, 441 k-points, 2,448-point k-mesh for the density of states): 24 s on 16 vCPUs (AMD EPYC)."]}}